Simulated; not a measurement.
{"formula": "ZnO", "space_group": "F-43m", "property": "point defect", "of": {"defect": "interstitial Li"}, "method": {"name": "r²SCAN supercell at one k-point, searched from several starting structures in PBEsol, corrected for its size, and set against HSE06's band edges", "program": "VASP 6.6.1, with our DFT code for the band edges and the permittivity, and pydefect 0.10.1 for the correction", "known_error": "This sort of defect wasn't checked systematically, but donors' levels deeper than 0.1 eV were 0.4 eV from measured ones on average, and anion vacancies' 0.6 eV; formation energies were 0.5 eV off for Schottky and Frenkel pairs, nearly all in halides, and a like calculation of neutral oxygen vacancies was 0.8 eV off."}, "notes": ["Charges from +1 to −1 were calculated, in a supercell of 54 atoms whose images lie 9.7 Å apart. There, at one mean-value k-point, away from Γ, VASP relaxed eight defect structures with PBEsol, and then, with r²SCAN, the best at each charge that the defect held. A relaxation stops, often at its first step in the second functional, once it is predicted to gain under 4 meV more in the first or 8 meV in the second, and that gain is counted. One that runs out of steps may have up to 50 meV left. The size correction (after Kumagai and Oba) uses a static permittivity of 9.3.", "The remaining notes are on the crystal's structure and ground state.", "A real form can lie above another if it is made at high pressure or temperature. DFT can also misrank two forms, as r²SCAN puts rutile above anatase, and hcp Co above bcc.", "The gap of an oxide of Zn, Cd, In or tetravalent Sn in r²SCAN is often half the real one."], "caution": "Some of these results are doubtful; see the notes after them.", "structure": {"cell": {"a": 4.553}, "sites": [["Zn", "4a", 0, 0, 0], ["O", "4c", 0.25, 0.25, 0.25]], "relaxed_in": "r²SCAN", "starting_structure": "a calculated one from the Materials Project"}, "values": {"host_band_gap_eV": 2.4, "stable_charges": [1, 0], "transition_levels": [{"charges": "+1/0", "above_valence_band_eV": 2.37, "below_conduction_band_eV": 0.03, "kind": "shallow donor"}], "formation_energy_with_fermi_level_at_valence_band_top_eV": {"+1": -1.66, "0": 0.71}, "formation_energy_with_fermi_level_in_mid_gap_eV": -0.46, "growth_for_these_energies": {"favours_the_defect": "most", "chemical_potentials_from_elements_at_0_K_eV": {"Li": -1.4}, "in_equilibrium_with": ["elemental Zn", "solid Li₁₀Zn₄O₉ from the Materials Project"]}}, "measured": ["Measured on ZnO (P63mc): defect level below the conduction band 0.05 eV (for Li, donor, interstitial)."], "ground_state": {"method": "r²SCAN", "program": "our DFT code", "energy_above_hull_meV_per_atom": 9, "magnetic_order": "none"}, "notes_on_the_results": {"notes": ["Aligned by the mean electrostatic potential, HSE06's valence-band top lies 0.91 eV below r²SCAN's, and its conduction-band bottom 0.37 eV above r²SCAN's, whose gap is 1.13 eV with the supercell's settings. Unless it is said below, a deep level stays put while those edges move, so its depth changes by that edge's shift.", "The level (+1/0) is shallow: no deeper state of its electron was found by a search that began in PBEsol, and a hydrogen-like model with a calculated band mass of 0.19 free-electron masses binds it by roughly 0.031 eV.", "At a charge of +1, it has 4 O at 1.90 Å.", "From its element at 0 K, whatever else that would form, it costs 1.40 eV less.", "O₂ is taken as no richer than at 1000 K and 1 bar, and all else is at 0 K. With the Fermi level less than 1.66 eV above the valence-band top its energy is below zero, so it would form until it had pushed the Fermi level back.", "Only the nearest neighbours are listed, so longer bonds may be left out. HSE06 often makes so wide a gap too narrow, by a few tenths of an eV or, in the widest, by over 2 eV, so levels may lie further from one edge or both than is given, and one just inside the true gap may be missed. The edges' error also passes into the formation energies of charged states, and of those with a shallow or localised carrier.", "The remaining notes are on the crystal's structure and ground state.", "The crystal lies 9 meV per atom above another structure of this formula, a measured one (COD 2300450) in space group P6_3mc."]}, "run_times": {"this_property": ["Our DFT code, r²SCAN single point (2 atoms, 7×7×7 k-mesh): 4 s on 4 vCPUs (AMD EPYC).", "Our DFT code, HSE06 single point (2 atoms, 9×9×9 k-mesh): 6 s on 16 vCPUs (AMD EPYC).", "Our DFT code, r²SCAN single point with band energies (2 atoms, 9×9×9 k-mesh, bands at 4 k-points): 6 s on 4 vCPUs (Intel Xeon).", "Our DFT code, r²SCAN DFPT Γ-point phonons, permittivity and Born charges with their ground state (2 atoms, 10×10×10 k-mesh, further k-points of its own for the field's response): 13 s on 4 vCPUs (AMD EPYC).", "pydefect, finite-size charge corrections, 8 runs: 2 to 3 s each on 4 vCPUs (AMD EPYC), summing to 17 s.", "Its runs, timed or not, include those on the perfect crystal, and any on an element, but not those behind its hull of competing phases."]}}